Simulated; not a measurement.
{"formula": "Ag4SiS4", "space_group": "C2", "property": "lattice thermal conductivity", "of": {"temperature_K": 300}, "method": {"name": "harmonic phonons by finite displacements in r²SCAN", "program": "Our DFT code for the forces and phonopy 4.13 for the interpolation, with our own scripts for the force constants and sums", "known_error": "In our tests of r²SCAN, 11 of 136 crystals with a measured structure had an imaginary mode, and in 7 crystals whose lowest mode was at 20i to 73i cm⁻¹, VASP's lay within 9 cm⁻¹ of it."}, "notes": ["The remaining notes are on the crystal's structure and ground state.", "r²SCAN puts Cu's and Ag's filled d levels too high, so such a compound's gap is typically 0.6 to 1.1 eV too narrow, and can close."], "caution": "Some of these results are doubtful; see the notes after them.", "values": {"conductivity_W_per_m_K": null}, "structure": {"cell": {"a": 11.273, "b": 6.358, "c": 6.04, "beta": 121.05}, "sites": [["Ag", "2a", 0, 0, 0], ["Ag", "2b", 0, 0.4068, 0.5], ["Ag", "4c", 0.1456, 0.0233, 0.6143], ["Si", "2a", 0, 0.5085, 0], ["S", "4c", 0.1264, 0.6902, 0.3415], ["S", "4c", 0.1464, 0.3121, 0.9682]], "relaxed_in": "r²SCAN", "starting_structure": "a calculated one from the Alexandria database"}, "ground_state": {"method": "r²SCAN", "program": "our DFT code", "energy_above_hull_meV_per_atom": 87, "magnetic_order": "none"}, "notes_on_the_results": {"notes": ["No conductivity was calculated, since the Boltzmann equation needs every phonon to be real.", "There are imaginary modes at 6 of the 6 wavevectors that were calculated. The lowest calculated mode is 49i cm⁻¹ at Γ. It has 92% of its kinetic energy on Ag, and moves the atoms mostly along c. Ag moves furthest. So the crystal would distort at 0 K, unless zero-point motion prevents it. Heat can make such a structure stable, which harmonic phonons can't show."]}, "run_times": {"this_property": ["Our DFT code, r²SCAN single point, 128 runs: from 8 s (9 atoms, 384 k-points) to 98 s (18 atoms, 192 k-points) on 16 vCPUs, summing to 90 min.", "Our DFT code, r²SCAN DFPT permittivity and Born charges with their ground state (9 atoms, 5×5×5 k-mesh, further k-points of its own for the field's response): 66 s on 16 vCPUs (Intel Xeon).", "phonopy, phonon spectrum and thermal properties from given force constants (9 atoms): 3 s on 4 vCPUs (Intel Xeon).", "phonopy, phonon density of states from given force constants (9 atoms): 2 s on 4 vCPUs (Intel Xeon).", "Together these used 24 vCPU-hours."]}}